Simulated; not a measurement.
{"formula": "SeO2", "space_group": "P2_12_12_1", "property": "Pockels effect", "method": {"name": "r²SCAN perturbation theory for χ⁽²⁾, the Raman tensors and the Born charges, and r²SCAN+rVV10 finite displacements for the vibrations at Γ, in a clamped cell at 0 K and at low optical frequency", "program": "The DFT code, with our own scripts for combining those by Veithen, Gonze and Ghosez's formula", "known_error": "In our tests on ten bulk crystals with gaps over 1.5 eV in r²SCAN, a main entry was typically 16% from the measured one and 0.6 to 1.3 times it, but three or four times off against films of AlN and GaN, and other entries were rougher."}, "notes": ["r is in Voigt's notation, with x, y and z along a, b and c. Symmetry gives the entries that aren't listed, and all change sign in the inverted crystal.", "Each largest value is over all polarisations of the light and directions of the field. The field's sense, which isn't given, is the one that makes r positive, and its parts' signs follow that.", "A field E changes the refractive index n by −n³rE/2.", "The remaining notes are on the crystal's structure and ground state.", "The gap in r²SCAN+rVV10 is typically 20 to 30% too narrow, by our tests."], "caution": "The crystal's structure or ground state is in some doubt; see the notes after the results.", "values": {"largest_r_pm_per_V": 7.95, "largest_n3r_pm_per_V": 60.0, "largest_n3r_over_the_permittivity_along_the_field_pm_per_V": 5.84, "of_the_largest_r": {"light_polarised": "at θ = 71° from z and φ = 48° from x", "field": "at θ = 27° from z and φ = 21° from x", "electrons_part_pm_per_V": 1.51, "ions_part_pm_per_V": 6.44, "clamped_permittivity_along_the_field": 12.5, "vibrations_that_give_most": [{"frequency_cm-1": 79, "part_pm_per_V": 2.57, "kinetic_energy": "72% on Se and 28% on O"}, {"frequency_cm-1": 509, "part_pm_per_V": 1.32, "kinetic_energy": "86% on O and 14% on Se"}, {"frequency_cm-1": 202, "part_pm_per_V": 0.75, "kinetic_energy": "73% on Se and 27% on O"}]}, "of_the_largest_n3r": {"light_polarised": "at θ = 58° from z and φ = 46° from x", "field": "at θ = 42° from z and φ = 23° from x", "refractive_index": 1.979, "r_pm_per_V": 7.74, "electrons_part_pm_per_V": 1.53, "ions_part_pm_per_V": 6.21, "vibrations_that_give_most": [{"frequency_cm-1": 79, "part_pm_per_V": 1.74, "kinetic_energy": "72% on Se and 28% on O"}, {"frequency_cm-1": 202, "part_pm_per_V": 1.52, "kinetic_energy": "73% on Se and 27% on O"}]}, "of_the_largest_n3r_over_the_permittivity": {"light_polarised": "at θ = 51° from z and φ = 39° from x", "field": "at θ = 68° from z and φ = 65° from x", "refractive_index": 2.021, "r_pm_per_V": 5.58, "electrons_part_pm_per_V": 1.36, "ions_part_pm_per_V": 4.22, "clamped_permittivity_along_the_field": 7.89, "vibrations_that_give_most": [{"frequency_cm-1": 202, "part_pm_per_V": 0.94, "kinetic_energy": "73% on Se and 27% on O"}, {"frequency_cm-1": 169, "part_pm_per_V": 0.89, "kinetic_energy": "64% on O and 36% on Se"}]}, "r_pm_per_V": {"r63": 7.92, "r41": 7.51, "r52": 3.21}, "electrons_parts_pm_per_V": {"r63": 1.47, "r41": 1.42, "r52": 1.1}, "ions_parts_pm_per_V": {"r63": 6.45, "r41": 6.09, "r52": 2.11}, "refractive_indices_for_light_polarised": {"along a": 2.073, "along b": 1.824, "along c": 2.113}}, "measured": ["Measured on SeO2 (P42/mbc): refractive index 1.76 (at 589 nm, in the basal plane).", "Measured on SeO2 (P42/mbc): refractive index 1.76 (at 589 nm)."], "structure": {"cell": {"a": 4.285, "b": 4.993, "c": 8.026}, "sites": [["Se", "4a", 0.1718, 0.0676, 0.4024], ["O", "4a", 0.1959, 0.1971, 0.2174], ["O", "4a", 0.2203, 0.6386, 0.0334]], "relaxed_in": "r²SCAN+rVV10", "starting_structure": "a calculated one from the Alexandria database"}, "ground_state": {"method": "r²SCAN+rVV10", "program": "dft", "energy_above_hull_meV_per_atom": 20, "magnetic_order": "none"}, "notes_on_the_results": {"notes": ["The electrons' response keeps r²SCAN's own gap, which is about 3.8 eV on its k-mesh, though a mesh can miss the band edges. The cell is clamped, as above its acoustic resonances, so the part that a piezoelectric strain adds is left out.", "The remaining notes are on the crystal's structure and ground state.", "The crystal lies 20 meV per atom above another structure of this formula, a measured one (COD 9008418) in space group P4_2/mbc."]}, "run_times": {"this_property": ["r²SCAN DFPT Raman tensors and χ⁽²⁾ with their ground state (12 atoms, 32 k-points, 168-point k-mesh for the density and further k-points of its own for the field's response): 49 s on 16 vCPUs (AMD EPYC).", "r²SCAN+rVV10 finite-difference Γ-point phonons with their ground state (12 atoms, 72 k-points): 56 s on 16 vCPUs (AMD EPYC).", "r²SCAN DFPT permittivity and Born charges with their ground state (12 atoms, 72 k-points, further k-points of its own for the field's response): 11 s on 16 vCPUs (AMD EPYC).", "Together these used 31 vCPU-minutes."]}}